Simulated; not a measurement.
{"material": "amorphous B₆₅C₂₅H₁₀ at 1.639 g/cm³", "family": "covalent amorphous films", "design": {"base": "B", "second": "H", "second_percent": 10, "third": "C", "third_percent": 25, "fourth": null, "fourth_percent": 0, "packing": 64}, "nominal_atomic_percent": {"B": 65.0, "C": 25.0, "H": 10.0}, "method": "One cell of this glass, which learned potentials quenched from the melt and DFT then relaxed. One cell's values scatter about the glass's. Springs hindered gas molecules from forming while it was hot, and where there is Si they also hinder any O from bonding to C or H. The density is an input. So fast a quench leaves far more dangling bonds than a real film has, and the composition may really crystallise or unmix. VASP then calculated the cells in r²SCAN+rVV10 at one k-point, without spin. A cell counts as relaxed if no force is over 0.15 eV/Å. A learned potential proposes how the ions follow a strain or a field, and directions in which it slides are pinned. That can leave one cell's modulus a fifth too high. The moduli are Voigt's averages, an upper bound. Neighbours are counted within 0.4 Å of the sum of their covalent radii but not across four-membered rings, and their means are over the atoms other than hydrogen. The mean bond length averages each kind of bond's median, and leaves out bonds to hydrogen. The formation energy is from the elements' crystals and molecules, whose runs had their own cutoff and k-meshes, with no correction. The electrons' responses are plain r²SCAN's. The spectrum is of independent electrons on a finer mesh, with the empty bands raised by HSE06's shift. The index is at 633 nm, from ε∞ in a finite field, with that spectrum's dispersion. A defect's absorption can pull a cell's index below √ε∞.", "check_against_measurements": {"summary": "Against measurements on deposited films, at their measured densities, this method's mean error, and its root-mean-square error in a change, were: Young's modulus 15% high and 31% (9 cases, and 4 with no value); index 31% high and 76% (10 cases, and 7 with no value); dielectric constant κ 4% low and 23% (13 cases, and 1 with no value). Over amorphous materials of all sorts, they were 1% high and 2% for 50 bond lengths, and 1% high and 13% for 53 coordination numbers. The index did no better than predicting no change. No formation energy or thermal conductivity was compared.", "properties": {"Young's modulus": {"bar": "missed, with an error in a change of 31%, against a bar of 22% and 143% for predicting no change", "least_change_taken_as_resolved": "37%"}, "dielectric constant κ": {"bar": "missed, with an error in a change of 23%, against a bar of 15% and 40% for predicting no change", "least_change_taken_as_resolved": "27%"}, "mean bond length": {"bar": "missed, with an error in a change of 2.7% among films, against a bar of 2% and 22% for predicting no change", "least_change_taken_as_resolved": "4%"}, "mean coordination number": {"bar": "missed, with an error in a change of 13% (15% among films), against a bar of 10% and 69% for predicting no change", "least_change_taken_as_resolved": "17%"}}, "failed": {"refractive index": "an error in a change of 76%, against a bar of 3.5% and 18% for predicting no change"}}, "atoms_in_the_cell": {"B": 71, "C": 27, "H": 11}, "density_g_per_cm3": 1.639, "youngs_modulus_gpa": 158.673, "mean_coordination": 4.755, "mean_bond_length_angstrom": 1.712, "formation_energy_ev_per_atom": 0.303, "pressure_gpa": -4.526, "bulk_modulus_gpa": 89.3, "shear_modulus_gpa": 65.902, "failures": [], "structure_from_the_learned_potential": {"cubic_cell_side_angstrom": 10.377, "positions_angstrom": {"B": [[8.945, 5.721, 9.122], [0.247, 5.565, 2.997], [9.155, 5.775, 1.684], [7.815, 2.809, 6.368], [8.198, 0.063, 6.875], [5.251, 5.346, 8.977], [8.404, 2.174, 9.421], [0.11, 9.511, 7.833], [1.489, 0.05, 7.48], [4.047, 8.055, 5.764], [8.412, 1.131, 3.846], [5.364, 4.666, 6.093], [8.037, 0.299, 1.024], [0.316, 5.126, 1.082], [0.338, 6.722, 9.118], [3.822, 6.681, 7.394], [8.806, 7.5, 4.118], [9.874, 4.875, 4.557], [0.052, 3.137, 4.989], [0.334, 7.255, 5.645], [8.343, 8.247, 8.72], [0.359, 5.001, 9.683], [6.34, 9.29, 3.158], [4.794, 7.927, 2.783], [6.352, 0.288, 1.847], [7.972, 8.735, 3.18], [2.16, 7.793, 2.092], [5.561, 9.255, 1.415], [5.243, 6.342, 6.308], [4.926, 7.689, 0.981], [7.514, 5.688, 2.207], [4.073, 6.555, 9.112], [0.308, 8.931, 3.887], [2.035, 4.776, 5.673], [2.459, 9.027, 7.795], [1.407, 9.566, 9.002], [9.252, 4.659, 0.206], [6.631, 1.063, 3.519], [7.288, 9.114, 1.596], [3.518, 5.155, 8.312], [7.676, 1.58, 2.147], [5.394, 3.727, 4.679], [3.669, 5.1, 6.493], [8.954, 9.395, 1.843], [10.076, 7.158, 2.901], [6.378, 8.156, 7.905], [8.8, 3.993, 7.361], [5.45, 6.797, 8.028], [0.886, 3.939, 3.673], [9.223, 9.922, 3.565], [6.46, 8.225, 0.304], [9.242, 0.735, 2.251], [7.205, 7.015, 3.362], [8.911, 5.915, 3.402], [5.844, 2.253, 4.424], [2.754, 8.184, 4.585], [9.052, 2.048, 5.225], [7.489, 10.048, 4.343], [7.86, 9.963, 8.995], [8.341, 8.488, 6.571], [10.065, 7.369, 0.321], [6.346, 6.488, 0.786], [1.211, 8.958, 6.575], [6.248, 3.1, 5.908], [6.336, 5.336, 7.561], [10.125, 4.693, 6.335], [1.024, 8.135, 8.142], [4.842, 4.128, 7.648], [7.47, 4.534, 9.705], [6.313, 3.622, 3.398], [8.965, 3.801, 5.563]], "C": [[10.045, 8.334, 1.487], [1.199, 4.507, 2.278], [6.489, 8.591, 6.361], [1.279, 8.449, 5.061], [3.633, 7.128, 0.137], [9.218, 7.202, 9.408], [7.707, 3.069, 1.502], [3.263, 8.272, 3.098], [6.118, 5.156, 10.311], [7.838, 4.966, 8.198], [5.856, 7.652, 3.911], [7.257, 9.686, 5.881], [0.684, 5.704, 5.71], [3.448, 8.191, 7.135], [1.645, 3.415, 4.98], [1.03, 6.379, 0.17], [8.123, 0.733, 9.904], [6.922, 8.733, 9.225], [7.197, 4.097, 2.322], [8.76, 1.504, 6.734], [8.924, 9.432, 7.841], [5.573, 7.732, 5.42], [8.745, 2.463, 7.828], [2.369, 7.015, 0.722], [9.181, 7.675, 5.611], [8.279, 3.363, 0.16], [0.735, 8.315, 2.46]], "H": [[4.81, 2.958, 7.933], [0.932, 4.108, 9.179], [3.187, 9.381, 3.004], [1.495, 9.863, 10.145], [1.135, 6.842, 8.066], [5.653, 4.419, 0.594], [2.574, 4.615, 8.755], [2.264, 4.655, 2.091], [1.734, 1.157, 7.132], [2.342, 2.588, 4.894], [10.254, 1.285, 1.94]]}}, "structure_relaxed_by_dft": {"cubic_cell_side_angstrom": 10.377, "positions_angstrom": {"B": [[8.937, 5.74, 9.085], [0.195, 5.535, 2.972], [9.181, 5.786, 1.7], [7.801, 2.738, 6.339], [8.241, 0.045, 6.869], [5.202, 5.32, 8.96], [8.4, 2.18, 9.402], [0.125, 9.473, 7.839], [1.463, 0.054, 7.509], [4.104, 8.136, 5.749], [8.443, 1.121, 3.842], [5.375, 4.658, 6.106], [8.03, 0.317, 1.02], [0.383, 5.121, 1.083], [0.388, 6.778, 9.159], [3.842, 6.735, 7.352], [8.796, 7.484, 4.118], [9.788, 4.786, 4.408], [0.072, 3.165, 5.065], [0.361, 7.249, 5.669], [8.359, 8.263, 8.75], [0.265, 4.976, 9.675], [6.346, 9.363, 3.162], [4.823, 8.035, 2.817], [6.343, 0.278, 1.848], [7.984, 8.744, 3.194], [2.179, 7.763, 2.102], [5.54, 9.231, 1.49], [5.307, 6.355, 6.331], [4.998, 7.618, 0.941], [7.5, 5.681, 2.153], [4.061, 6.58, 9.08], [0.362, 8.985, 3.897], [2.082, 4.792, 5.693], [2.5, 9.061, 7.801], [1.468, 9.511, 9.033], [9.254, 4.627, 0.289], [6.63, 1.002, 3.53], [7.286, 9.152, 1.591], [3.467, 5.207, 8.277], [7.662, 1.589, 2.172], [5.286, 3.672, 4.715], [3.683, 5.122, 6.488], [8.965, 9.405, 1.864], [10.024, 7.146, 2.85], [6.369, 8.166, 7.914], [8.739, 3.989, 7.324], [5.46, 6.806, 8.034], [0.884, 3.955, 3.644], [9.26, 9.912, 3.559], [6.404, 8.36, 0.269], [9.238, 0.748, 2.242], [7.261, 7.069, 3.425], [8.813, 5.929, 3.399], [5.877, 2.232, 4.396], [2.768, 8.214, 4.601], [9.077, 2.009, 5.21], [7.508, 10.059, 4.362], [7.944, 9.986, 8.981], [8.353, 8.476, 6.54], [10.078, 7.366, 0.341], [6.235, 6.275, 0.917], [1.229, 8.969, 6.589], [6.268, 3.148, 5.884], [6.335, 5.353, 7.564], [10.076, 4.667, 6.222], [1.08, 8.101, 8.153], [4.764, 4.141, 7.659], [7.378, 4.434, 9.682], [6.283, 3.72, 3.455], [8.931, 3.776, 5.503]], "C": [[10.035, 8.314, 1.51], [1.234, 4.488, 2.273], [6.545, 8.574, 6.366], [1.288, 8.445, 5.081], [3.655, 7.096, 0.14], [9.199, 7.186, 9.424], [7.681, 3.068, 1.546], [3.287, 8.313, 3.103], [6.028, 5.042, 10.294], [7.816, 4.961, 8.229], [5.875, 7.658, 3.917], [7.287, 9.69, 5.881], [0.729, 5.706, 5.807], [3.507, 8.27, 7.086], [1.674, 3.473, 4.93], [1.045, 6.379, 0.194], [8.149, 0.757, 9.9], [6.95, 8.761, 9.229], [7.166, 4.092, 2.342], [8.793, 1.484, 6.726], [8.954, 9.387, 7.832], [5.601, 7.732, 5.427], [8.739, 2.468, 7.81], [2.412, 6.97, 0.747], [9.211, 7.676, 5.602], [8.295, 3.38, 0.202], [0.754, 8.271, 2.504]], "H": [[4.71, 2.974, 7.925], [0.803, 4.113, 9.075], [3.08, 9.392, 2.9], [1.551, 9.794, 10.182], [1.249, 6.84, 8.08], [5.582, 4.26, 0.55], [2.506, 4.691, 8.725], [2.301, 4.677, 2.125], [1.637, 1.194, 7.221], [2.373, 2.651, 4.784], [10.237, 1.316, 1.919]]}}, "run_times": ["melt and quenches on learned NEPs in LAMMPS, and an anneal on PET-MAD-S 1.6, 6 runs (109 to 110 atoms): 2,953 to 3,352 s each on 4 vCPUs (Intel Xeon).", "r²SCAN+rVV10 relaxation in VASP, 6 runs (109 to 110 atoms): 1,180 to 1,586 s each on 16 vCPUs (AMD EPYC, Intel Xeon).", "r²SCAN response to a field in VASP, with no result, 3 runs: 3,378 to 11,169 s each on 16 vCPUs (AMD EPYC).", "r²SCAN+rVV10 elastic constants in VASP, 6 runs (109 to 110 atoms): 733 to 2,104 s each on 16 vCPUs (AMD EPYC, Intel Xeon).", "HSE06 levels in VASP, 4 runs (109 to 110 atoms): 79 to 123 s each on 16 vCPUs (AMD EPYC).", "r²SCAN optical spectrum in VASP, 4 runs (109 to 110 atoms): 219 to 485 s each on 16 vCPUs (AMD EPYC, Intel Xeon).", "r²SCAN response to a field in VASP (110 atoms): 1,431 s on 16 vCPUs (Intel Xeon).", "a step, with no result: 289 s on 16 vCPUs (Intel Xeon)."]}